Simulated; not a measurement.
{"formula": "La5Cu5O13", "space_group": "P4/m", "property": "band gap", "method": {"name": "HSE06, without phonons or spin–orbit coupling", "program": "dft", "known_error": "In our tests on nine magnetic oxides of copper, HSE06's gap was always wider than the measured one, by 1.4 eV on average."}, "notes": ["Whether the gap is direct is judged in the zone of the magnetic cell, which is twice as large as the crystal's primitive cell and folds its bands.", "HSE06 can hold up moments and open a false gap in a compound of more than divalent copper that is really a metal.", "The remaining notes are on the crystal's structure and ground state.", "Without a U, r²SCAN can turn an insulating oxide or halide with moments into a metal.", "r²SCAN can give a metal moments that are too large, or that the real one lacks, and can choose the wrong order."], "values": {"band_gap_eV": 0.63, "gap_type": "indirect", "least_direct_gap_eV": 1.02, "sizes_of_the_largest_moments_within_atomic_spheres_μB": {"Cu": 0.92}}, "structure": {"cell": {"a": 8.507, "c": 3.868}, "sites": [["La", "1a", 0, 0, 0], ["La", "4j", 0.2219, 0.3661, 0], ["Cu", "1d", 0.5, 0.5, 0.5], ["Cu", "4k", 0.0793, 0.6692, 0.5], ["O", "1c", 0.5, 0.5, 0], ["O", "4j", 0.0778, 0.6733, 0], ["O", "4k", 0.1055, 0.2085, 0.5], ["O", "4k", 0.2674, 0.5493, 0.5]], "relaxed_in": "r²SCAN", "starting_structure": "a calculated one from the Materials Project"}, "ground_state": {"method": "r²SCAN", "program": "dft", "energy_above_hull_meV_per_atom": 18, "band_gap_eV": 0.0, "magnetic_order": "antiferromagnetic"}, "notes_on_the_results": {"notes": ["The structure was relaxed as a metal's, since r²SCAN leaves it no gap.", "The remaining notes are on the crystal's structure and ground state.", "The crystal's relaxation began in space group P2/m with 23 atoms in the primitive cell, and ended within 0.03 Å of the higher symmetry of space group P4/m."]}, "run_times": {"this_property": ["HSE06 single point with band energies, 2 runs (46 atoms, 24 k-points, bands at 5 k-points, spin-polarised): 1.7 to 2.1 min each on 32 vCPUs (AMD EPYC).", "PBEsol+U single point, 2 runs (46 atoms, 4 k-points, spin-polarised): 21 to 23 s each on 4 vCPUs (AMD EPYC).", "PBEsol+U search for the lowest filling of the orbitals (46 atoms, 4 k-points, spin-polarised, light settings): 68 s on 4 vCPUs (AMD EPYC).", "HSE06 single point with band energies (46 atoms, 24 k-points, bands at 5 k-points, spin-polarised): 5.3 h on 32 vCPUs (AMD EPYC).", "Together these used 171 vCPU-hours."]}}